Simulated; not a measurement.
{"formula": "Zn2V2O7", "space_group": "P-1", "property": "band gap under pressure", "method": {"name": "r²SCAN, from cells of slightly less and more volume with the shape and atoms relaxed, at 0 K", "program": "dft", "known_error": "In our tests of r²SCAN on nine mostly stiff crystals without moments, the gap's dE/d ln V was on average 1.0 eV from the measured one and its dE/dP 7 meV per GPa, though a soft crystal's error per GPa can be many times that."}, "notes": ["The remaining notes are on the crystal's structure and ground state.", "In our tests on thirteen oxides of pentavalent V, the gap in r²SCAN was from 13% narrower than the measured one to 30% wider, and more often wider."], "caution": "Some of these results are doubtful; see the notes after them.", "structure": {"cell": {"a": 5.09, "b": 5.434, "c": 10.569, "alpha": 102.1, "beta": 100.43, "gamma": 102.3}, "sites": [["Zn", "2i", 0.0377, 0.2878, 0.0758], ["Zn", "2i", 0.3825, 0.2363, 0.392], ["V", "2i", 0.012, 0.3942, 0.631], ["V", "2i", 0.4277, 0.1791, 0.8567], ["O", "2i", 0.1232, 0.3843, 0.2728], ["O", "2i", 0.206, 0.8994, 0.4276], ["O", "2i", 0.2167, 0.0703, 0.9535], ["O", "2i", 0.2451, 0.4819, 0.5284], ["O", "2i", 0.2629, 0.6189, 0.0471], ["O", "2i", 0.2593, 0.354, 0.7599], ["O", "2i", 0.4796, 0.9266, 0.7567]], "relaxed_in": "r²SCAN", "starting_structure": "a guess, made by putting other elements into another crystal's structure, and relaxing or resizing it with learned potentials"}, "values": {"gap_slope_with_pressure_meV_per_GPa": null, "gap_slope_with_log_volume_eV": null, "least_direct_gap_slope_with_log_volume_eV": null, "hydrostatic_bulk_modulus_GPa": 95.7}, "measured": ["Measured on Zn2V2O7 (C2/c): bulk modulus 58 GPa (powder, synchrotron XRD under pressure)."], "ground_state": {"method": "r²SCAN", "program": "dft", "energy_above_hull_meV_per_atom": 13, "band_gap_eV": 2.43, "magnetic_order": "none"}, "notes_on_the_results": {"notes": ["With 2% less and more volume (steps of 0.02 in ln V), and the shape and atoms relaxed, the pressure changes by +2.28 and −1.55 GPa, which is a bulk modulus of 95.7 GPa. Each 1% of volume changes a by 0.29%, b by 0.32% and c by 0.34%, and the angles too.", "The r²SCAN gap changes by −70 meV when squeezed and by +120 meV when stretched. Those make no single slope. The squeezed side alone gives a dE/d ln V of 3.52 eV and the stretched side 6.00, and neither counts as a result.", "The least direct gap changes by −46 meV when squeezed and by +58 meV when stretched. Those make no single slope. The squeezed side alone gives a dE/d ln V of 2.28 eV and the stretched side 2.88, and neither counts as a result.", "Its elastic constants give a hydrostatic bulk modulus of 102 GPa instead, so the modulus and any slopes are rough.", "The remaining notes are on the crystal's structure and ground state.", "The crystal lies 13 meV per atom above another structure of this formula, one from the Materials Project in space group C2/c."]}, "run_times": {"this_property": ["r²SCAN relaxation in a fixed cell, 11 runs (22 atoms, 168 k-points): from 26 s (2 steps) to 63 s (6 steps) on 16 vCPUs (AMD EPYC), summing to 9.4 min.", "r²SCAN single point with band energies, 3 runs (22 atoms): from 11 s (40 k-points, bands at 76 k-points) to 15 s (40 k-points, bands at 77 k-points) on 16 vCPUs (AMD EPYC), summing to 37 s.", "Together these used 2.7 vCPU-hours."]}}